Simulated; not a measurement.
{"formula": "MgTi2Mo", "space_group": "P4/mmm", "property": "electric field gradients and quadrupole couplings", "method": {"name": "r²SCAN", "program": "dft", "known_error": "In our tests on 74 crystals, 83 quadrupole couplings of various elements lay typically 10% from the measured ones, and within 25% four times in five, though small ones can be far off."}, "notes": ["The gradients are for atoms at rest. Vzz is the tensor's principal value of largest size. A coupling is the size of eQVzz/h, for the isotope's tabulated quadrupole moment Q (Stone, IAEA, INDC(NDS)-0833, 2021)."], "caution": "Some of these results are doubtful; see the notes after them.", "structure": {"cell": {"a": 3.244, "c": 6.74}, "sites": [["Mg", "1a", 0, 0, 0], ["Ti", "2h", 0.5, 0.5, 0.2911], ["Mo", "1b", 0, 0, 0.5]], "relaxed_in": "r²SCAN", "starting_structure": "a calculated one from the Alexandria database"}, "values": {"sites": {"Mg": {"Vzz_1e21_V_per_m2": -0.8, "asymmetry": 0.0, "isotope": "25Mg", "quadrupole_coupling_size_MHz": 3.85, "highest_NQR_line_MHz": 1.15}, "Ti": {"Vzz_1e21_V_per_m2": 2.54, "asymmetry": 0.0, "Vzz_axis": "along c (towards a neighbouring Ti)", "isotope": "49Ti", "quadrupole_coupling_size_MHz": 15.1, "highest_NQR_line_MHz": 3.24}, "Mo": {"Vzz_1e21_V_per_m2": 7.96, "asymmetry": 0.0, "isotope": "95Mo", "quadrupole_coupling_size_MHz": 4.24, "highest_NQR_line_MHz": 1.27}}}, "ground_state": {"method": "r²SCAN", "program": "dft", "energy_above_hull_meV_per_atom": 49, "magnetic_order": "none"}, "notes_on_the_results": {"notes": ["At Mg and Mo, a coarser mesh of k-points may change the gradient by up to a quarter, or by 0.04 × 10²¹ V/m² where it is small."]}, "run_times": {"this_property": ["r²SCAN single point with electric field gradients (4 atoms, 13,824 k-points): 15 s on 16 vCPUs (AMD EPYC).", "r²SCAN single point with electric field gradients (4 atoms, 5,408 k-points): 19 s on 4 vCPUs (AMD EPYC).", "Together these used 5.3 vCPU-minutes."]}}